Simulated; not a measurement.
{"material": "amorphous SiO₂/largely crystalline HfO₂ with an oxide layer of 75% Ca and 25% In", "family": "dipole layers between amorphous silica and largely crystalline hafnia", "design": {"dopant": "In", "codopant": "Ca", "share": 75}, "added_cations_1e14_per_cm2": {"Ca": 5.44, "In": 1.81}, "method": "Learned potentials made this structure. NEP89 quenched the two films, and PET-MAD relaxed them, and then, with every mass set to 25 u, melted the middle of the stack at 5000 K, held it at 3200 K for 4.5 ps, cooled it to 1400 K in 9 ps and then to 100 K, and relaxed it. r²SCAN at 500 eV (PAW, Γ point, dipole correction) then relaxed it for up to 12 steps, towards 0.12 eV/Å. Atoms tagged 0 stayed where the potentials put them, and those tagged 2 moved as one body. The undoped stacks' and crystalline oxides' values were calculated beforehand in the DFT code, with the same PAW files. A threshold shift is the vacuum step of a blank, which is the same stack with a layer of HfO₂, less this stack's.", "check_against_measurements": "This method missed its check: for six elements, differences between mean shifts were 0.32 V off, where 0.25 was allowed and predicting no change gives 0.44. That supports a large change's direction, and not its size. The other quantities are unchecked. No measured shift was compared for Ca. No measured shift was compared for In.", "limits": "There is no silicon channel, gate metal or fixed charge, and the layer was put at the interface by hand. The potentials have no explicit long-range electrostatics. PET-MAD's energies favour large dipoles more than r²SCAN's do, so it probably exaggerates differences between layers. The slab's free faces can set its gap. The melt's height is fixed by an assumed volume for each oxide, which the added thickness mostly repeats.", "note": "This is one small glass. Its step scatters from glass to glass by 0.6 to 1.2 V, depending on the layer, so only the mean of many is a prediction. A state's shares are as the DFT code divides it among the atoms, and another division would give other shares.", "zero_of_the_shifts": "The blank only adds HfO₂ to HfO₂, which should shift nothing, yet its vacuum step lies 0.26 ± 0.05 V from that of the stack with no layer, for an unknown cause. So the zero of these shifts is unsure by about that much, and those from the blank were mostly more negative than the measured ones.", "threshold_shift_of_all_cells_V": {"mean": -0.703, "standard_error": 0.071, "cells": 127, "mean_from_the_stack_with_no_layer": -0.442}, "r2SCAN": {"vacuum_step_hafnia_less_silica_eV": -2.243, "slab_gap_eV": 2.872, "highest_filled_state_shares": {"O": 0.94, "Si": 0.04, "Hf": 0.0, "In": 0.0, "Ca": 0.01}, "lowest_empty_state_shares": {"O": 0.56, "Si": 0.01, "Hf": 0.1, "In": 0.3, "Ca": 0.03}, "threshold_shift_V": 0.598, "largest_force_left_eV_per_angstrom": 0.072, "dopants": {"Ca": {"effective_coordination_number": 4.48, "oxygen_bond_angstrom": 2.359, "share_of_its_oxygens_on_Si": 0.44, "share_of_its_oxygens_on_Hf": 0.7}, "In": {"effective_coordination_number": 4.65, "oxygen_bond_angstrom": 2.126, "share_of_its_oxygens_on_Si": 0.11, "share_of_its_oxygens_on_Hf": 0.89}}, "Si_O_Si_bridges": 43, "oxygens_on_one_Si": 10, "O_O_bonds": 0}, "structure_from_the_learned_potentials": {"cell_angstrom": [10.5, 10.5, 29.0], "elements": "O O O O O O Si Si Si O O O Si O Si Si Si Si O O O O O Si O O O Si O O Si O O O Si O O O Si O O Si O O O O O Si Si O Si O O O O O Si O O Si O Si O Si Si Si O O Si O O O O Hf Hf O Hf Hf O O Hf O O O Hf O O O O O O O Hf O Hf O O O O O Hf Hf O O O Hf Hf Hf O Hf O Hf O O O Hf O Hf O O O O O Hf O O O O O Hf O O Hf O Hf O O O Hf O O Hf Hf O O In O O O O Ca Ca O Ca Ca O O O Ca Ca In", "tags": "11001100000011010001100001110101101101101100000100001011100001010101011112222112122221212122212121222122211211112112121221211112221211111111221211111111111111111", "positions_angstrom": [[0.578, 4.933, 12.392], [3.2, 4.549, 10.431], [2.245, 6.961, 6.142], [9.739, 0.756, 5.355], [9.1, 10.265, 11.836], [9.64, 1.344, 9.782], [4.377, 3.445, 6.923], [8.325, 4.834, 6.704], [2.793, 5.748, 7.07], [3.972, 4.904, 6.291], [1.731, 2.239, 8.993], [9.006, 8.667, 5.683], [4.803, 10.411, 12.228], [3.327, 9.752, 11.996], [6.05, 4.673, 8.931], [8.474, 0.738, 10.73], [5.438, 9.182, 6.759], [8.047, 7.608, 6.48], [8.058, 1.578, 7.126], [1.288, 1.709, 11.44], [3.28, 7.017, 11.053], [2.16, 9.079, 7.892], [0.265, 2.458, 6.932], [9.608, 6.411, 8.714], [4.755, 3.789, 8.483], [6.98, 3.886, 9.991], [2.633, 7.842, 13.577], [10.274, 9.135, 11.697], [3.973, 8.956, 6.084], [8.67, 4.26, 11.999], [6.451, 1.424, 7.004], [7.609, 1.884, 11.506], [4.967, 6.832, 13.051], [10.213, 9.863, 7.562], [9.985, 4.738, 11.184], [0.009, 3.696, 10.116], [1.187, 9.284, 5.485], [5.426, 5.962, 9.708], [1.662, 4.327, 13.512], [9.506, 5.06, 7.816], [9.522, 6.024, 10.279], [3.416, 6.74, 12.644], [5.422, 9.258, 8.402], [1.712, 4.614, 7.542], [3.032, 2.526, 6.809], [6.487, 8.022, 6.353], [5.645, 2.652, 6.292], [3.738, 5.93, 9.892], [9.346, 2.083, 6.266], [3.34, 6.514, 8.383], [2.411, 8.58, 6.356], [6.914, 4.845, 7.55], [5.832, 9.449, 12.974], [8.411, 7.38, 8.089], [0.397, 9.246, 10.131], [7.492, 10.19, 9.9], [0.532, 2.15, 10.152], [0.404, 7.352, 8.486], [8.251, 6.157, 5.766], [1.647, 2.975, 7.564], [6.047, 0.08, 6.2], [2.366, 9.447, 13.25], [5.942, 1.275, 8.536], [7.293, 3.491, 11.543], [10.173, 9.781, 5.941], [5.972, 10.426, 9.389], [8.738, 3.546, 5.782], [5.077, 0.279, 10.66], [0.667, 8.96, 8.506], [6.159, 3.925, 12.568], [0.847, 9.605, 12.828], [2.348, 2.875, 13.589], [3.795, 9.412, 17.752], [2.106, 4.553, 22.112], [9.103, 4.547, 22.119], [0.354, 0.412, 21.821], [0.359, 7.137, 23.214], [7.51, 8.303, 19.416], [5.636, 9.242, 19.782], [7.357, 5.662, 21.834], [8.984, 0.5, 18.048], [7.357, 0.413, 21.828], [5.608, 5.993, 23.645], [0.338, 3.133, 21.63], [3.855, 1.884, 23.214], [4.834, 6.403, 15.814], [2.104, 0.744, 23.631], [5.251, 0.735, 16.072], [5.603, 3.181, 23.598], [2.129, 9.665, 20.006], [2.114, 8.437, 23.577], [3.873, 8.386, 21.625], [0.35, 1.885, 23.213], [2.19, 1.754, 16.287], [3.864, 7.139, 23.213], [4.58, 1.341, 12.947], [9.11, 8.434, 23.591], [4.399, 6.632, 18.633], [2.11, 5.997, 23.637], [2.097, 3.183, 23.58], [5.609, 9.798, 22.109], [0.391, 8.595, 19.481], [9.106, 0.739, 23.638], [3.858, 0.413, 21.819], [5.614, 8.435, 23.588], [7.489, 3.086, 19.54], [3.728, 1.792, 14.749], [5.609, 4.548, 22.121], [7.09, 6.74, 18.244], [3.782, 3.152, 19.449], [2.134, 4.427, 19.97], [5.66, 5.484, 17.359], [5.6, 0.738, 23.636], [0.209, 4.278, 17.788], [1.825, 7.367, 18.905], [7.353, 1.885, 23.221], [7.039, 1.538, 18.282], [9.105, 9.798, 22.112], [4.35, 1.331, 18.903], [9.112, 5.991, 23.642], [3.863, 3.134, 21.632], [7.466, 9.566, 17.807], [3.861, 5.661, 21.829], [5.553, 0.117, 17.919], [9.092, 4.419, 20.006], [5.645, 3.942, 20.002], [7.483, 4.204, 17.96], [9.096, 3.182, 23.596], [7.351, 3.132, 21.636], [2.107, 9.802, 22.105], [9.026, 9.681, 19.946], [0.355, 5.659, 21.828], [3.682, 8.229, 19.421], [1.859, 2.061, 19.098], [0.393, 3.294, 19.56], [9.35, 1.921, 19.395], [2.976, 10.191, 14.542], [9.381, 7.221, 19.263], [5.813, 5.227, 14.151], [4.116, 4.134, 17.765], [0.353, 8.384, 21.628], [7.361, 7.138, 23.22], [8.965, 5.703, 17.942], [7.363, 8.383, 21.63], [2.926, 5.337, 13.322], [0.463, 2.877, 16.139], [0.3, 10.008, 17.978], [7.396, 6.354, 13.731], [9.572, 7.799, 12.252], [6.856, 4.791, 15.791], [7.2, 7.817, 12.143], [3.343, 2.517, 11.221], [9.572, 6.473, 16.366], [6.846, 2.578, 15.97], [4.721, 8.496, 14.851], [0.787, 4.496, 14.892], [4.907, 3.322, 14.959], [9.281, 1.692, 16.448], [2.359, 5.604, 17.716], [9.545, 6.29, 14.133], [2.295, 0.418, 17.943]]}, "structure_after_r2SCAN": {"cell_angstrom": [10.5, 10.5, 29.0], "elements": "O O O O O O Si Si Si O O O Si O Si Si Si Si O O O O O Si O O O Si O O Si O O O Si O O O Si O O Si O O O O O Si Si O Si O O O O O Si O O Si O Si O Si Si Si O O Si O O O O Hf Hf O Hf Hf O O Hf O O O Hf O O O O O O O Hf O Hf O O O O O Hf Hf O O O Hf Hf Hf O Hf O Hf O O O Hf O Hf O O O O O Hf O O O O O Hf O O Hf O Hf O O O Hf O O Hf Hf O O In O O O O Ca Ca O Ca Ca O O O Ca Ca In", "tags": "11001100000011010001100001110101101101101100000100001011100001010101011112222112122221212122212121222122211211112112121221211112221211111111221211111111111111111", "positions_angstrom": [[0.69, 5.096, 12.217], [3.2, 4.646, 10.476], [2.245, 6.961, 6.142], [9.739, 0.756, 5.355], [9.141, 10.358, 11.794], [9.613, 1.402, 9.702], [4.377, 3.445, 6.923], [8.325, 4.834, 6.704], [2.793, 5.748, 7.07], [3.972, 4.904, 6.291], [1.731, 2.239, 8.993], [9.006, 8.667, 5.683], [4.858, 10.59, 12.204], [3.353, 9.981, 12.007], [6.05, 4.673, 8.931], [8.476, 0.779, 10.666], [5.438, 9.182, 6.759], [8.047, 7.608, 6.48], [8.058, 1.578, 7.126], [1.191, 1.786, 11.444], [3.336, 7.178, 10.984], [2.16, 9.079, 7.892], [0.265, 2.458, 6.932], [9.608, 6.411, 8.714], [4.755, 3.789, 8.483], [7.05, 3.935, 9.956], [2.73, 8.072, 13.563], [10.365, 9.271, 11.669], [3.973, 8.956, 6.084], [8.813, 4.151, 11.971], [6.451, 1.424, 7.004], [7.571, 1.901, 11.411], [5.071, 7.117, 12.946], [10.213, 9.863, 7.562], [10.037, 4.768, 11.112], [0.042, 3.756, 10.008], [1.187, 9.284, 5.485], [5.435, 5.967, 9.701], [1.802, 4.568, 13.33], [9.506, 5.06, 7.816], [9.467, 6.047, 10.277], [3.514, 7.008, 12.58], [5.422, 9.258, 8.402], [1.712, 4.614, 7.542], [3.032, 2.526, 6.809], [6.487, 8.022, 6.353], [5.645, 2.652, 6.292], [3.759, 6.0, 9.894], [9.346, 2.083, 6.266], [3.34, 6.514, 8.383], [2.411, 8.58, 6.356], [6.914, 4.845, 7.55], [5.89, 9.692, 13.014], [8.411, 7.38, 8.089], [0.468, 9.339, 10.111], [7.523, 10.174, 9.876], [0.497, 2.194, 10.114], [0.404, 7.352, 8.486], [8.251, 6.157, 5.766], [1.647, 2.975, 7.564], [6.047, 0.08, 6.2], [2.408, 9.674, 13.27], [5.942, 1.275, 8.536], [7.371, 3.526, 11.492], [10.173, 9.781, 5.941], [5.999, 10.418, 9.361], [8.738, 3.546, 5.782], [5.121, 0.276, 10.623], [0.667, 8.96, 8.506], [6.288, 4.055, 12.52], [0.885, 9.771, 12.84], [2.47, 3.112, 13.43], [4.113, 9.72, 17.478], [2.419, 4.955, 21.846], [9.416, 4.949, 21.852], [0.667, 0.813, 21.555], [0.673, 7.538, 22.948], [7.812, 8.677, 19.163], [5.932, 9.63, 19.541], [7.67, 6.064, 21.568], [9.258, 0.852, 17.79], [7.67, 0.815, 21.561], [5.922, 6.394, 23.379], [0.652, 3.535, 21.364], [4.169, 2.285, 22.947], [4.951, 6.688, 15.72], [2.417, 1.145, 23.364], [5.471, 1.059, 15.853], [5.916, 3.583, 23.332], [2.434, 10.043, 19.744], [2.428, 8.838, 23.311], [4.186, 8.787, 21.359], [0.664, 2.286, 22.946], [2.428, 2.138, 16.139], [4.177, 7.54, 22.947], [4.654, 1.576, 12.797], [9.423, 8.836, 23.324], [4.699, 6.97, 18.477], [2.423, 6.398, 23.37], [2.411, 3.585, 23.314], [5.923, 10.2, 21.843], [0.694, 8.97, 19.201], [9.419, 1.14, 23.372], [4.172, 0.815, 21.553], [5.927, 8.836, 23.322], [7.811, 3.456, 19.274], [3.908, 2.092, 14.613], [5.922, 4.949, 21.855], [7.386, 7.081, 18.051], [4.061, 3.52, 19.205], [2.438, 4.814, 19.713], [5.939, 5.81, 17.199], [5.914, 1.14, 23.37], [0.511, 4.649, 17.53], [2.124, 7.762, 18.578], [7.666, 2.286, 22.954], [7.311, 1.888, 18.063], [9.418, 10.199, 21.845], [4.614, 1.689, 18.633], [9.426, 6.393, 23.376], [4.177, 3.536, 21.366], [7.746, 9.913, 17.55], [4.174, 6.062, 21.562], [5.839, 0.468, 17.689], [9.404, 4.805, 19.757], [5.96, 4.34, 19.717], [7.834, 4.545, 17.688], [9.41, 3.583, 23.33], [7.665, 3.533, 21.369], [2.421, 10.204, 21.839], [9.328, 10.072, 19.686], [0.669, 6.061, 21.562], [3.979, 8.582, 19.175], [2.16, 2.406, 18.923], [0.711, 3.678, 19.294], [9.66, 2.31, 19.096], [3.036, 10.447, 14.539], [9.68, 7.614, 19.029], [5.917, 5.48, 13.959], [4.381, 4.475, 17.532], [0.667, 8.786, 21.362], [7.675, 7.54, 22.954], [9.269, 6.074, 17.73], [7.676, 8.784, 21.364], [3.052, 5.596, 13.24], [0.671, 3.182, 15.903], [0.591, 10.387, 17.716], [7.527, 6.504, 13.46], [9.679, 7.925, 12.175], [7.005, 5.111, 15.586], [7.311, 8.112, 12.059], [3.268, 2.553, 11.087], [9.8, 6.853, 16.142], [7.084, 2.914, 15.761], [4.794, 8.811, 14.876], [0.925, 4.801, 14.697], [5.037, 3.629, 14.824], [9.49, 2.034, 16.198], [2.698, 6.012, 17.313], [9.664, 6.479, 13.96], [2.596, 0.766, 17.729]]}, "run_times": ["melt and quench of 2 cells with the learned potential PET-MAD, 64 runs (161 atoms): 2,178 to 7,550 s each on 4 vCPUs (AMD EPYC, Intel Xeon).", "r²SCAN relaxation, 127 runs (161 atoms): 115 to 838 s each on 16 vCPUs (AMD EPYC, Intel Xeon).", "HSE06 single point, 4 runs (161 atoms): 594 to 730 s each on 16 vCPUs (AMD EPYC)."]}